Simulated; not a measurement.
{"formula": "Zr3TiRu4", "space_group": "Pmmm", "property": "Bader charges", "method": {"name": "r²SCAN, with Bader's analysis of the density", "program": "our DFT code", "known_error": "In our tests on over 100 crystals, our DFT code's and VASP's mean charges of an element differed by 0.01 e in the median, and by about 0.3 e at most, in perchlorates, where our DFT code's match a calculation with all the electrons."}, "notes": ["Sites are numbered by element in the order of the structure's list, and are given only where an element's atoms differ by 0.05 e or more.", "A Bader charge is not an oxidation state: in a salt it's usually smaller, and in an alloy it also counts how the atoms share the space.", "Our own script averages the atoms' charges, and gives any maximum of the density on a bond between two like atoms of a non-metal or metalloid to those atoms.", "Electrons between the atoms, as in an electride, count as an atom's unless the density has a maximum there."], "values": {"mean_charges_e": {"Zr": 1.55, "Ti": 1.44, "Ru": -1.52}, "charges_of_unlike_sites_e": {"Ru1": -1.56, "Ru2": -1.48, "Ru3": -1.52}, "mean_basin_volumes_Å3": {"Zr": 12.8, "Ti": 9.9, "Ru": 21.2}}, "structure": {"cell": {"a": 3.218, "b": 4.548, "c": 9.087}, "sites": [["Zr", "1a", 0, 0, 0], ["Zr", "2r", 0, 0.5, 0.2563], ["Ti", "1c", 0, 0, 0.5], ["Ru", "1f", 0.5, 0.5, 0], ["Ru", "1h", 0.5, 0.5, 0.5], ["Ru", "2s", 0.5, 0, 0.2595]], "relaxed_in": "r²SCAN", "starting_structure": "a calculated one from the Alexandria database"}, "ground_state": {"method": "r²SCAN", "program": "our DFT code", "energy_above_hull_meV_per_atom": 32, "magnetic_order": "none"}, "run_times": {"this_property": ["Our DFT code, r²SCAN single point with Bader charges (8 atoms, 640 k-points): 29 s on 4 vCPUs (AMD EPYC)."]}}